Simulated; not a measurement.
{"formula": "TaPdAu4", "space_group": "C2/m", "property": "orbital make-up of the electronic states", "method": {"name": "r²SCAN, with Löwdin's projections of the states", "program": "our DFT code", "known_error": "In our tests on 61 crystals, our DFT code and VASP agreed within 0.05 eV on a centre and 1 point on a share nine times in ten, but another choice of orbitals often changes a share by 10 to 60% of itself, and typically moves a centre by 0.1 eV, or by 0.3 for an early metal's d and 0.7 for a metal's p."}, "notes": ["Our DFT code projects the states on free atoms' orbitals, made orthogonal by Löwdin's method, and our own script averages over energy, so counts and shares are approximate.", "A shell's centre is the mean energy of the middle 80% of its filled states, over all its element's atoms, and its marks are the means around their 10% and 90% points. Its count includes its share of the bonds, so a formally empty shell has one too.", "Energies are from the Fermi level, and states are counted down to −12 eV, or −17 for Ta 5d. A shell may have gaps between its marks, so its centre is a mean and needn't be a level. Weight in a distant band can pull a mark far out, and the centre too.", "Densities of states are of both spins, and are converged to about 5%, except beside narrow peaks and in dips. Those at the Fermi level are averaged over about 0.1 eV, so beside a steep edge they take in its tail.", "The rest of the states lies in shells that aren't named, such as most elements' outer s, or in no orbital, as between the atoms. Most metals' empty p shells aren't projected on, so their neighbours' counts and shares take in part of that weight.", "These states are calculated without spin–orbit coupling, which would split Au 5d and Ta 5d."], "structure": {"cell": {"a": 4.934, "b": 8.571, "c": 4.974, "beta": 106.11}, "sites": [["Ta", "2a", 0, 0, 0], ["Pd", "2d", 0, 0.5, 0.5], ["Au", "4g", 0, 0.3338, 0], ["Au", "4h", 0, 0.1613, 0.5]], "relaxed_in": "r²SCAN", "starting_structure": "a calculated one from the Alexandria database"}, "values": {"filled_shells": {"Ta 5d": {"electrons_per_atom": 4.0, "centre_eV": -3.1, "lower_mark_eV": -6.9, "upper_mark_eV": -0.4}, "Pd 4d": {"electrons_per_atom": 9.4, "centre_eV": -2.68, "lower_mark_eV": -5.4, "upper_mark_eV": -1.1}, "Au 5d": {"electrons_per_atom": 9.6, "centre_eV": -5.04, "lower_mark_eV": -6.8, "upper_mark_eV": -2.9}}, "states_at_the_fermi_level_per_eV_per_atom": 0.5, "mean_states_per_eV_per_atom_in_ranges_from_the_fermi_level": {"−1.5 to 0 eV": 0.6, "−0.3 to 0 eV": 0.38, "0 to 0.3 eV": 0.55, "0 to 1.5 eV": 0.6}, "shares_at_the_fermi_level_percent": {"Ta 5d": 45, "Pd 4d": 16, "Au 5d": 16, "the rest": 24}, "states_at_the_fermi_level_per_eV_per_atom_of_its_element": {"Ta 5d": 1.34, "Pd 4d": 0.48, "Au 5d": 0.12}}, "ground_state": {"method": "r²SCAN", "program": "our DFT code", "energy_above_hull_meV_per_atom": 78, "magnetic_order": "none"}, "notes_on_the_results": {"notes": ["Within 1.5 eV of the Fermi level the density of states, per eV and atom and averaged over about 0.1 eV, is highest (1.25) at +1.30 eV. Within 1.5 eV of the Fermi level it is lowest (0.29) at +1.00 eV."]}, "run_times": {"this_property": ["Our DFT code, r²SCAN single point with density of states (6 atoms, 648 k-points, 3,584-point k-mesh for the density of states): 33 s on 16 vCPUs (AMD EPYC)."]}}